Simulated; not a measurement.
{"formula": "AgCuTiSe3", "space_group": "P2_1/m", "property": "electric field gradients and quadrupole couplings", "method": {"name": "r²SCAN", "program": "dft", "known_error": "In our tests on 74 crystals, 83 quadrupole couplings of various elements lay typically 10% from the measured ones, and within 25% four times in five, though small ones can be far off."}, "notes": ["The gradients are for atoms at rest. Vzz is the tensor's principal value of largest size. A coupling is the size of eQVzz/h, for the isotope's tabulated quadrupole moment Q (Stone, IAEA, INDC(NDS)-0833, 2021). A site's number counts its element's sites in the structure's order.", "The remaining notes are on the crystal's structure and ground state.", "r²SCAN puts Cu's and Ag's filled d levels too high, so such a compound's gap is typically 0.6 to 1.1 eV too narrow, and can close."], "caution": "Some of these results are doubtful; see the notes after them.", "values": {"sites": {"Ag": {"Vzz_1e21_V_per_m2": 8.63, "asymmetry": 0.17}, "Cu": {"Vzz_1e21_V_per_m2": 0.81, "asymmetry": 0.43, "Vzz_axis": "along b", "isotope": "63Cu", "quadrupole_coupling_size_MHz": 4.29, "highest_NQR_line_MHz": 2.21}, "Ti": {"Vzz_1e21_V_per_m2": 1.3, "asymmetry": 0.81, "isotope": "49Ti", "quadrupole_coupling_size_MHz": 7.74, "highest_NQR_line_MHz": 1.54}, "Se1": {"Vzz_1e21_V_per_m2": 13.6, "asymmetry": 0.37}, "Se2": {"Vzz_1e21_V_per_m2": 10.2, "asymmetry": 0.11}, "Se3": {"Vzz_1e21_V_per_m2": -5.32, "asymmetry": 0.05}}}, "structure": {"cell": {"a": 8.539, "b": 3.679, "c": 8.394, "beta": 106.17}, "sites": [["Ag", "2e", 0.1318, 0.25, 0.103], ["Cu", "2e", 0.8938, 0.25, 0.4258], ["Ti", "2e", 0.3316, 0.25, 0.8034], ["Se", "2e", 0.0215, 0.25, 0.7283], ["Se", "2e", 0.6104, 0.25, 0.3755], ["Se", "2e", 0.6528, 0.25, 0.9609]], "relaxed_in": "r²SCAN", "starting_structure": "a calculated one from the Alexandria database"}, "ground_state": {"method": "r²SCAN", "program": "dft", "energy_above_hull_meV_per_atom": 46, "magnetic_order": "none"}, "notes_on_the_results": {"notes": ["By Löwdin's projections, Cu's d orbitals hold 9.75 electrons, and dxy + dx²−y² − (dxz + dyz)/2 − dz² is −0.03, with z along the axis of Vzz. These counts move charge from anions to cations, so they compare only between sites with like neighbours, and to about 0.03 electron. A positive imbalance makes Vzz more positive, but uneven p orbitals, which aren't counted, often outweigh it.", "Where the asymmetry is near 1, Vzz's sign and axis say little."]}, "run_times": {"this_property": ["r²SCAN single point with electric field gradients (12 atoms, 150 k-points): 30 s on 4 vCPUs (AMD EPYC).", "r²SCAN single point (12 atoms, 150 k-points): 43 s on 4 vCPUs (AMD EPYC).", "Together these used 4.9 vCPU-minutes."]}}